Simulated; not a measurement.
{"formula": "Ba2CuAu4Ga3", "space_group": "P-4m2", "property": "electric field gradients and quadrupole couplings", "method": {"name": "r²SCAN", "program": "dft", "known_error": "These runs use's own PAW data, which differ from the ground state's."}, "notes": ["The gradients are for atoms at rest. Vzz is the tensor's principal value of largest size. A coupling is the size of eQVzz/h, for the isotope's tabulated quadrupole moment Q (Stone, IAEA, INDC(NDS)-0833, 2021). A site's number counts its element's sites in the structure's order.", "Spin–orbit coupling is left out, which can move the gradients at and beside Au. In our tests it moved some heavy elements' by next to nothing, and Bi's in Bi₂Se₃ by over half."], "caution": "Some of these results are doubtful; see the notes after them.", "structure": {"cell": {"a": 4.638, "c": 10.45}, "sites": [["Ba", "2g", 0, 0.5, 0.2441], ["Cu", "1a", 0, 0, 0], ["Au", "1c", 0.5, 0.5, 0.5], ["Au", "1d", 0, 0, 0.5], ["Au", "2g", 0, 0.5, 0.8777], ["Ga", "1b", 0.5, 0.5, 0], ["Ga", "2g", 0, 0.5, 0.6209]], "relaxed_in": "r²SCAN", "starting_structure": "a calculated one from the Alexandria database"}, "values": {"sites": {"Ba": {"Vzz_1e21_V_per_m2": 1.89, "asymmetry": 0.81, "isotope": "137Ba", "quadrupole_coupling_size_MHz": 10.8, "highest_NQR_line_MHz": 5.93}, "Cu": {"Vzz_1e21_V_per_m2": 2.69, "asymmetry": 0.0, "isotope": "63Cu", "quadrupole_coupling_size_MHz": 14.3, "highest_NQR_line_MHz": 7.15}, "Au1": {"Vzz_1e21_V_per_m2": 11.4, "asymmetry": 0.0, "Vzz_axis": "along c", "isotope": "197Au", "quadrupole_coupling_size_MHz": 151, "highest_NQR_line_MHz": 75.5}, "Au2": {"Vzz_1e21_V_per_m2": 8.8, "asymmetry": 0.0, "Vzz_axis": "along c", "isotope": "197Au", "quadrupole_coupling_size_MHz": 116, "highest_NQR_line_MHz": 58.2}, "Au3": {"Vzz_1e21_V_per_m2": 10.7, "asymmetry": 0.09, "Vzz_axis": "at right angles to c", "isotope": "197Au", "quadrupole_coupling_size_MHz": 142, "highest_NQR_line_MHz": 71.0}, "Ga1": {"Vzz_1e21_V_per_m2": -2.28, "asymmetry": 0.0, "isotope": "69Ga", "quadrupole_coupling_size_MHz": 9.41, "highest_NQR_line_MHz": 4.7}, "Ga2": {"Vzz_1e21_V_per_m2": -0.26, "asymmetry": 0.07, "isotope": "69Ga", "quadrupole_coupling_size_MHz": 1.09, "highest_NQR_line_MHz": 0.547}}}, "ground_state": {"method": "r²SCAN", "program": "dft", "energy_above_hull_meV_per_atom": 44, "magnetic_order": "none"}, "notes_on_the_results": {"notes": ["By Löwdin's projections in the DFT code, Au1's d orbitals hold 9.61 electrons, and dxy + dx²−y² − (dxz + dyz)/2 − dz² is −0.01, with z along the axis of Vzz; Au2's d orbitals hold 9.61 electrons, and dxy + dx²−y² − (dxz + dyz)/2 − dz² is −0.01, with z along the axis of Vzz; Au3's d orbitals hold 9.63 electrons, and dxy + dx²−y² − (dxz + dyz)/2 − dz² is −0.05, with z along the axis of Vzz. These counts move charge from anions to cations, so they compare only between sites with like neighbours, and to about 0.03 electron. A positive imbalance makes Vzz more positive, but uneven p orbitals, which aren't counted, often outweigh it.", "The gradient at Au1, Au2 and Au3 is less sure than the known error says. Those of linear gold(I) were 11 to 38% too small, and those of square-planar gold(III) up to 1.9 mm/s off, most of all where the measured one is near zero.", "At Ba, Cu, Ga1 and Ga2, a coarser mesh of k-points may change the gradient by up to a quarter, or by 0.04 × 10²¹ V/m² where it is small.", "Where the asymmetry is near 1, Vzz's sign and axis say little."]}, "run_times": {"this_property": ["r²SCAN single point with electric field gradients (10 atoms, 1,800 k-points): 4.2 min on 4 vCPUs (Intel Xeon).", "r²SCAN single point with electric field gradients on a coarser k-mesh as a check (10 atoms, 784 k-points): 1.9 min on 4 vCPUs (Intel Xeon).", "r²SCAN single point (10 atoms, 384 k-points): 54 s on 4 vCPUs (Intel Xeon).", "Together these used 28 vCPU-minutes."]}}